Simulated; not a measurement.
{"formula": "Na3Ca2EuBiSb2", "space_group": "Amm2", "property": "Mössbauer parameters", "of": {"nucleus": "151Eu"}, "method": {"name": "r²SCAN+rVV10", "program": "dft", "known_error": "In our tests its isomer shifts missed 26 measured ones by 1.3 mm/s on average, of a range of 14."}, "notes": ["The parameters are for atoms at rest. Velocities are for the γ ray of 21.54 keV. The coupling is eQVzz, for the ground level's tabulated quadrupole moment Q of +903 mb (Stone, IAEA, INDC(NDS)-0833, 2021).", "The isomer shift is against EuF₃, from the density at the nucleus by a straight line that is fitted to the measured shifts of 26 sites. It spreads the shifts of Eu(II) about half as widely again as they are measured. For Eu(III) it has held only in oxides and a fluoride. Beside Cl and Br, r²SCAN left that ion partly divalent, and its shift 4 mm/s too low. We haven't compared this nucleus's calculated couplings with measured ones.", "Spin–orbit coupling is left out, which can move the gradients at and beside Eu, Bi and Sb. In our tests it moved some heavy elements' by next to nothing, and Bi's in Bi₂Se₃ by over half.", "The gradients are those of the magnetic state, whose order, uneven filling of the orbitals or slight distortion can give a site a gradient or an asymmetry that the structure's symmetry forbids.", "The remaining notes are on the crystal's structure and ground state.", "r²SCAN can make the volume of a compound of divalent Eu 5% too small.", "r²SCAN puts europium's filled 4f states too high, so the real gap may be much wider than r²SCAN's.", "The ground state's two gaps alone don't show whether spin–orbit coupling has inverted the bands.", "With spin–orbit coupling a gap in r²SCAN+rVV10 is usually too narrow, unless the bands are inverted, so it needn't be nearer the real one than the gap without.", "r²SCAN+rVV10 can choose the wrong magnetic order, or give one to a crystal that really has none."], "caution": "The crystal's structure or ground state is in some doubt; see the notes after the results.", "structure": {"cell": {"a": 4.738, "b": 14.01, "c": 7.99}, "sites": [["Na", "2a", 0, 0, 0], ["Na", "4d", 0, 0.1226, 0.3678], ["Ca", "4e", 0.5, 0.21, 0.0371], ["Eu", "2b", 0.5, 0, 0.6695], ["Bi", "2b", 0.5, 0, 0.2424], ["Sb", "4d", 0, 0.1689, 0.7472]], "relaxed_in": "r²SCAN+rVV10", "starting_structure": "a calculated one from the Open Quantum Materials Database"}, "values": {"sites": {"Eu": {"isomer_shift_mm_per_s": -11.7, "quadrupole_coupling_mm_per_s": 13.49, "Vzz_1e21_V_per_m2": 10.7, "asymmetry": 0.06, "Vzz_axis": "along c (towards a neighbouring Bi)"}}}, "ground_state": {"method": "r²SCAN+rVV10", "program": "dft", "energy_above_hull_meV_per_atom": 4, "magnetic_order": "ferromagnetic", "kind_of_order_is_decided_in_this_method": false}, "notes_on_the_results": {"notes": ["No hyperfine field is given, since in our tests at Eu and Gd its contact part was 3 to 8 times the whole measured field.", "The remaining notes are on the crystal's structure and ground state.", "The magnetic order is undecided, since the lowest states are too close to rank with confidence.", "The gap depends on the order: in r²SCAN+rVV10 and on the same k-points, another state, with opposed spins and no net moment, has a gap that is 0.11 eV wider."]}, "run_times": {"this_property": ["r²SCAN+rVV10 single point with electric field gradients (9 atoms, 240 k-points, spin-polarised): 56 s on 16 vCPUs (Intel Xeon)."]}}